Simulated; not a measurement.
{"formula": "Na6(SO4)2IF", "space_group": "Fm-3m", "property": "effective masses", "method": {"name": "r²SCAN without spin–orbit coupling or phonons, as the bare bands' conductivity masses, averaged over each edge's carriers at 300 K", "program": "The DFT code and BoltzTraP2 26.3.1", "known_error": "We have no test on bands as narrow as its holes', whose masses depend strongly on the functional, and whose real carriers often hop as small polarons, while in our tests the electrons' masses of 12 semiconductors were 8% off HSE06's."}, "notes": ["The distance to the next band is the least at one k-point, among the states within 0.1 eV of the edge.", "A density-of-states mass gives the effective density of states at 300 K, and can lie under the conductivity mass where a band isn't parabolic.", "Spin–orbit coupling on its heavy atoms can change the masses markedly.", "Values are capped at 50 mₑ. A heavier mass is only rough, and the interpolation's noise can make it far too light.", "The remaining notes are on the crystal's structure and ground state.", "The gap in r²SCAN is typically 20 to 30% too narrow, by our tests."], "structure": {"cell": {"a": 10.236}, "sites": [["Na", "24e", 0.2864, 0, 0], ["S", "8c", 0.25, 0.25, 0.25], ["I", "4a", 0, 0, 0], ["O", "32f", 0.3339, 0.3339, 0.3339], ["F", "4b", 0.5, 0.5, 0.5]], "relaxed_in": "r²SCAN", "starting_structure": "a calculated one from the Open Quantum Materials Database"}, "values": {"electron_mass_mₑ": 0.49, "electron_density_of_states_mass_mₑ": 0.48, "effective_density_of_conduction_states_at_300_K_per_cm3": 8.4e+18, "conduction_bottom_at": "Γ", "distance_to_the_next_conduction_band_eV": 2.42, "hole_mass_mₑ": "over 50", "hole_density_of_states_mass_mₑ": 34, "effective_density_of_valence_states_at_300_K_per_cm3": 5.1e+21, "valence_top_at": "X", "distance_to_the_next_valence_band_eV": 0.0}, "ground_state": {"method": "r²SCAN", "program": "dft", "energy_above_hull_meV_per_atom": 16, "magnetic_order": "none"}, "notes_on_the_results": {"notes": ["The valence band comes within 0.02 eV of its top at Γ too.", "Holes, whose edge lies at X: 52 mₑ in all directions. Their band comes within 0.02 eV of that edge at Γ, where the gap counts as direct. Their density-of-states mass, with all bands and valleys, is 34.5 mₑ. At the edge's own wavevector, the next band lies 0.18 eV lower. Among the states within 0.1 eV of the edge, that vertical distance falls to zero."]}, "run_times": {"this_property": ["r²SCAN single point with band energies, 2 runs (18 atoms, 4×4×4 k-mesh): 9 s (bands at 16 k-points) and 14 s (bands at 24 k-points) on 4 vCPUs (Intel Xeon).", "r²SCAN single point with band energies, 3 runs (18 atoms, 4×4×4 k-mesh): from 9 s (bands at 89 k-points) to 19 s (bands at 320 k-points) on 16 vCPUs (Intel Xeon), summing to 39 s.", "BoltzTraP2, band interpolation and Boltzmann transport (18 atoms, 7 bands, 93 irreducible k-points): 4 s on 4 vCPUs (AMD EPYC).", "Together these used 12 vCPU-minutes."]}}